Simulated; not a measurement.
{"property": "segregation of a dopant, solute or vacancy to a planar fault", "host": "Pt", "host_structure": "fcc", "fault": "intrinsic stacking fault on (1 1 1)", "guest": "Se on a site of Pt", "series": ["Guests on sites of Pt at the intrinsic stacking fault on (1 1 1) in fcc Pt"], "definition": "A segregation energy is that of the cell with the guest at a site, less that with it at the reference, 12.6 Å from the fault's middle. A negative one means that the fault binds the guest.", "method": "r²SCAN, with plane waves and PAW, in a fixed periodic cell of 132 sites, in which the faults lie 25 Å apart and the guest 9.7 Å from its images. The learned potential PET-MAD, which knows no charge, relaxed 15 starts, with the guest or its neighbours pushed off each site. The plane waves faded out smoothly about a cutoff of 570 eV, with Gaussian smearing of 0.2 eV, and energies are taken to zero width. It was relaxed on 4×4×1 k-points, and its energy is on 7×7×2. The DFT code's search for lower electronic states ran on each final structure, on the coarser mesh, and included magnetic ones. PBEsol and RPBE repeated the main sites as single points on r²SCAN's structures, at 330 and 330 eV. The structures were scaled by 0.994 for PBEsol and 1.013 for RPBE, which brings the pure host to that functional's own volume. There is no spin–orbit coupling, and no vibration or temperature. Neighbours are listed out to 3.40 Å, or to 1.22 times the nearest one's distance if that is more.", "known_errors": "No segregation energy has been checked directly. The changes that they imply in an intrinsic fault's energy missed their check against four measured alloys of Cu and Ag, with 5 to 10% of solute: all fell, as measured, but the median error was 75% (8 mJ/m²), and the three of Cu fell too far. Wider or longer cells, or denser k-meshes, moved the energies of ten substitutional solutes in nonmagnetic elemental metals by 0.005 eV (5%) on average, and at most by 0.02. Larger cells weren't tried in compounds. A search with three times the starts and no symmetry changed one of 13 cases drawn at random, none of them an interstitial, by over 0.01 eV. That was Ni in TiN, by 0.06, which can leave its site in several directions. A metal's expansion is an estimate, corrected by the finer mesh's stress and a guessed stiffness, and can differ by 0.05 Å from its relaxed structure's.", "doubts": ["Some of these results are doubtful; see the notes after them."], "segregation_energy_on_the_site_nearest_the_fault's_middle_eV": {"r2SCAN": -0.272, "PBEsol": -0.206, "RPBE": -0.219}, "agreement": "The methods agree on the sign. They span 0.066, or 28% of their mean size.", "sites": [{"height_ang": -1.17, "segregation_energy_eV": {"r2SCAN": -0.272, "PBEsol": -0.206, "RPBE": -0.219}, "r2SCAN": {"without_the_guest": {"stacking": "hexagonal", "neighbours_ang": "6 Pt at 2.787, 3 Pt at 2.806, 3 Pt at 2.832", "bader_charge_e": -0.01}, "neighbours_ang": "2 Pt at 2.490, 2 Pt at 2.511, 1 Pt at 2.886, 1 Pt at 2.910, 1 Pt at 2.915, 2 Pt at 3.014, 2 Pt at 3.157, 1 Pt at 3.277", "move_off_the_site_ang": 0.52, "bader_charge_e": 0.26, "segregation_on_the_coarser_mesh_eV": -0.241}}, {"height_ang": -3.46, "segregation_energy_eV": {"r2SCAN": -0.142, "PBEsol": -0.122, "RPBE": -0.119}, "r2SCAN": {"without_the_guest": {"stacking": "cubic", "neighbours_ang": "3 Pt at 2.781, 6 Pt at 2.787, 3 Pt at 2.806", "bader_charge_e": 0.01}, "neighbours_ang": "1 Pt at 2.471, 1 Pt at 2.488, 1 Pt at 2.556, 1 Pt at 2.584, 1 Pt at 2.704, 1 Pt at 2.821, 1 Pt at 2.881, 1 Pt at 3.023, 1 Pt at 3.081, 1 Pt at 3.105, 1 Pt at 3.196, 1 Pt at 3.214", "move_off_the_site_ang": 0.52, "bader_charge_e": 0.28, "segregation_on_the_coarser_mesh_eV": -0.129}}, {"height_ang": -5.73, "segregation_energy_eV": {"r2SCAN": -0.034}, "r2SCAN": {"without_the_guest": {"stacking": "cubic", "neighbours_ang": "6 Pt at 2.783, 6 Pt at 2.787", "bader_charge_e": 0.0}, "neighbours_ang": "2 Pt at 2.463, 1 Pt at 2.554, 2 Pt at 2.690, 2 Pt at 2.832, 2 Pt at 2.976, 1 Pt at 3.105, 2 Pt at 3.198", "move_off_the_site_ang": 0.48, "bader_charge_e": 0.28, "segregation_on_the_coarser_mesh_eV": -0.044}}, {"height_ang": -10.28, "segregation_energy_eV": {"r2SCAN": 0.009}, "r2SCAN": {"without_the_guest": {"stacking": "cubic", "neighbours_ang": "12 Pt at 2.787", "bader_charge_e": 0.0}, "neighbours_ang": "2 Pt at 2.488, 2 Pt at 2.612, 1 Pt at 2.653, 2 Pt at 2.835, 1 Pt at 3.018, 2 Pt at 3.040, 2 Pt at 3.168", "move_off_the_site_ang": 0.45, "bader_charge_e": 0.27, "segregation_on_the_coarser_mesh_eV": 0.001}}, {"height_ang": -12.56, "role": "the reference", "stands_at_eV": 0.0, "r2SCAN": {"without_the_guest": {"stacking": "cubic", "neighbours_ang": "12 Pt at 2.787", "bader_charge_e": 0.0}, "neighbours_ang": "2 Pt at 2.483, 2 Pt at 2.619, 1 Pt at 2.642, 2 Pt at 2.835, 1 Pt at 3.029, 2 Pt at 3.034, 2 Pt at 3.173", "move_off_the_site_ang": 0.45, "bader_charge_e": 0.27}}], "change_in_the_fault's_energy_for_each_percent_of_those_sites_mJ_per_m2": {"about": "It's an estimate for dilute guests spread at random, with no segregation. One part sums the energies on the 6 atomic planes of Pt nearest the fault, and is uncertain by about 1.3, from the reference alone. The other is from the fault's own stress, as each per cent changes the lattice by +0.082%, taken as alike along all axes.", "r2SCAN": -18.0, "its_parts": {"from_the_sites": -21.3, "from_the_lattice": 3.4}}, "relaxation_volume_at_the_reference_from_the_cell's_pressure_r2SCAN_ang3": 3.8, "clean_fault_r2SCAN": {"energy_mJ_per_m2": 336, "expansion_along_the_normal_ang": 0.08, "volume_for_each_site_ang3": 15.36}, "perfect_crystal_r2SCAN": {"space_group": "Fm-3m (225)", "unstrained_cell_to_which_the_indices_refer": {"a_ang": 3.942, "b_ang": 3.942, "c_ang": 3.942, "alpha": 90.0, "beta": 90.0, "gamma": 90.0}, "bulk_modulus_at_fixed_shape_and_sites_GPa": 271}, "structures_r2SCAN": {"about": "The atoms are those nearest the guest, in Å from it, with z along the fault's normal.", "cell_ang": [[8.361, -4.827, 0.0], [0.0, 9.655, 0.0], [0.0, 0.0, 25.116]], "at_a_height_of_-1.17_ang": ["Se 0.000 0.000 0.000", "Pt 2.450 0.255 -0.356", "Pt 1.002 -2.253 -0.356", "Pt -0.352 -1.434 2.031", "Pt 1.065 1.020 2.033", "Pt -1.806 1.041 1.997", "Pt 1.037 2.696 -0.355", "Pt -1.818 -2.251 -0.356", "Pt 1.046 1.002 -2.642", "Pt -0.347 -1.409 -2.642", "Pt -3.130 0.214 -0.345", "Pt -1.753 2.603 -0.345", "Pt -1.722 0.992 -2.606", "Pt 2.454 -1.419 2.003", "Pt 2.442 -1.412 -2.643", "Pt -0.348 3.389 1.980", "Pt -3.110 -1.397 1.978", "Pt -0.350 3.399 -2.640", "Pt -3.121 -1.399 -2.640", "Pt -0.349 0.200 4.316", "Pt 3.828 -2.213 -0.346", "Pt 3.875 1.011 1.995", "Pt 1.059 -3.864 1.995", "Pt 2.465 3.402 1.989", "Pt 3.840 1.008 -2.660", "Pt 1.045 -3.832 -2.660", "Pt 2.451 0.193 4.307", "Pt 1.057 -2.221 4.307", "Pt 2.443 3.416 -2.652", "Pt -0.398 5.019 -0.352"], "at_the_reference": ["Se 0.000 0.000 0.000", "Pt -1.432 -0.594 1.940", "Pt 1.432 -0.594 1.940", "Pt -1.398 -2.179 -0.401", "Pt 1.398 -2.179 -0.401", "Pt 0.000 1.864 1.873", "Pt 2.793 0.266 -0.404", "Pt -2.793 0.266 -0.404", "Pt 0.000 -1.379 -2.696", "Pt 1.395 2.664 -0.408", "Pt -1.395 2.664 -0.408", "Pt 1.383 1.030 -2.664", "Pt -1.383 1.030 -2.664", "Pt 0.000 -3.008 1.902", "Pt 2.782 1.852 1.881", "Pt -2.782 1.852 1.881", "Pt -2.781 -1.367 -2.670", "Pt 2.781 -1.367 -2.670", "Pt 0.000 3.431 -2.670", "Pt 0.000 -1.388 4.200", "Pt -2.800 -2.991 1.896", "Pt 2.800 -2.991 1.896", "Pt 1.390 1.042 4.181", "Pt -1.390 1.042 4.181", "Pt 0.000 -4.595 -0.402", "Pt -1.393 -3.793 -2.680", "Pt 1.393 -3.793 -2.680", "Pt -1.395 4.256 1.883", "Pt -4.180 2.671 -0.394", "Pt 4.176 1.042 -2.675"]}, "notes_on_the_results": {"doubts": ["The guest lies 0.45 Å off its site at the reference, and not every direction was tried at each site. "]}, "run_times": ["r²SCAN relaxation of the perfect crystal, in the DFT code (1 atoms): 16 s on 8 vCPUs (AMD EPYC).", "r²SCAN relaxation of a fault, with single points of it and of the perfect crystal, in the DFT code (11 atoms): 445 s on 16 vCPUs (AMD EPYC).", "a search of a guest's sites and forms on the learned potential PET-MAD (132 atoms): 52 s on 16 vCPUs (Intel Xeon).", "r²SCAN runs of the wide cell without a guest, in the DFT code, 2 runs (132 atoms): 61 to 1,189 s each on 16 vCPUs (AMD EPYC).", "r²SCAN relaxation and single point of a guest at one site, in the DFT code, 8 runs (132 atoms): 1,898 to 5,342 s each on 16 vCPUs (AMD EPYC, Intel Xeon, Intel Xeon 6975P-C).", "r²SCAN relaxation and single point of a guest at one site, in the DFT code, 2 runs (132 atoms): 117 to 160 s each on one H100.", "PBEsol search for the perfect crystal's volume, in the DFT code (1 atoms): 5 s on 8 vCPUs (AMD EPYC).", "PBEsol single points on r²SCAN's structures, in the DFT code, 3 runs (132 atoms): 872 to 1,450 s each on 16 vCPUs (AMD EPYC 9755).", "RPBE search for the perfect crystal's volume, in the DFT code (1 atoms): 5 s on 8 vCPUs (AMD EPYC).", "RPBE single points on r²SCAN's structures, in the DFT code, 3 runs (132 atoms): 1,026 to 1,570 s each on 16 vCPUs (AMD EPYC 9755)."]}